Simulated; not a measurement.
{"formula": "K2ZrTe3O12", "space_group": "R-3m", "property": "electric field gradients and quadrupole couplings", "method": {"name": "r²SCAN", "program": "dft", "known_error": "In our tests on 74 crystals, 83 quadrupole couplings of various elements lay typically 10% from the measured ones, and within 25% four times in five, though small ones can be far off."}, "notes": ["The gradients are for atoms at rest. Vzz is the tensor's principal value of largest size. A coupling is the size of eQVzz/h, for the isotope's tabulated quadrupole moment Q (Stone, IAEA, INDC(NDS)-0833, 2021). A site's number counts its element's sites in the structure's order.", "Spin–orbit coupling is left out, which can move the gradients at and beside Te. In our tests it moved some heavy elements' by next to nothing, and Bi's in Bi₂Se₃ by over half.", "The remaining notes are on the crystal's structure and ground state.", "The gap in r²SCAN is typically 20 to 30% too narrow, by our tests."], "values": {"sites": {"K": {"Vzz_1e21_V_per_m2": -0.23, "asymmetry": 0.0, "Vzz_axis": "along c", "isotope": "39K", "quadrupole_coupling_size_MHz": 0.328, "highest_NQR_line_MHz": 0.164}, "Zr": {"Vzz_1e21_V_per_m2": -4.1, "asymmetry": 0.0, "isotope": "91Zr", "quadrupole_coupling_size_MHz": 17.4, "highest_NQR_line_MHz": 5.23}, "Te": {"Vzz_1e21_V_per_m2": -18.0, "asymmetry": 0.26}, "O1": {"Vzz_1e21_V_per_m2": 13.9, "asymmetry": 0.63, "isotope": "17O", "quadrupole_coupling_size_MHz": 8.63, "highest_NQR_line_MHz": 2.43}, "O2": {"Vzz_1e21_V_per_m2": 12.7, "asymmetry": 0.09, "isotope": "17O", "quadrupole_coupling_size_MHz": 7.84, "highest_NQR_line_MHz": 2.35}}}, "structure": {"cell": {"a": 7.216, "c": 18.129}, "sites": [["K", "6c", 0, 0, 0.3747], ["Zr", "3a", 0, 0, 0], ["Te", "9d", 0.5, 0, 0.5], ["O", "18h", 0.1319, 0.8681, 0.1877], ["O", "18h", 0.1354, 0.8646, 0.9342]], "relaxed_in": "r²SCAN", "starting_structure": "a calculated one from the Alexandria database"}, "ground_state": {"method": "r²SCAN", "program": "dft", "energy_above_hull_meV_per_atom": 0, "magnetic_order": "none"}, "run_times": {"this_property": ["r²SCAN single point with electric field gradients (18 atoms, 5×5×5 k-mesh): 8 s on 4 vCPUs (AMD EPYC)."]}}